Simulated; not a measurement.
{"formula": "Y2TiNi3Ge4", "space_group": "P-4m2", "property": "relaxed structure and formation energy", "method": {"name": "r²SCAN", "program": "dft", "known_error": "On alloys and other crystals with few anions or none in our tests, it missed measured formation enthalpies by 0.05 eV per atom and volumes by 1.5% on average. Its competing phases and elements may have used any of our builds. Put on one zero, their energies agreed within 0.13 meV per atom in nine of ten, but about one magnetic run in fifty ended in another state."}, "notes": ["A learned potential took the relaxation's first steps, and DFT finished it. No distortion of lower symmetry was looked for, except any that an order of spins or orbitals brings, so the crystal may be unstable against one.", "The hull is built from a list of measured and predicted phases of these elements, in the same method. Most of those were relaxed by a learned potential and then loosely by DFT, which in a few left the potential's cell as it was.", "In our tests the cohesive energies of 22 transition metals missed by 0.4 eV per atom on average, and a compound carries its elements' errors in proportion.", "The states at the Fermi level are averaged over about 0.1 eV.", "A label such as Ni1 counts that element's sites, in the structure's order.", "Our list of phases has no other structure of this formula, so none was compared."], "values": {"formation_energy_eV_per_atom": -0.717, "energy_above_hull_meV_per_atom": 61, "cohesive_energy_eV_per_atom": 4.96, "band_gap_eV": 0.0, "states_at_fermi_level_per_eV_per_atom": 0.43, "unenhanced_sommerfeld_coefficient_mJ_per_K2_per_mol_of_atoms": 1.01, "density_g_per_cm3": 6.92, "volume_Å3_per_atom": 16.62, "magnetic_order": "none", "dimensions_of_bonding": 3, "is_polar": false, "nearest_neighbours_Å": {"Ni–Ge": 2.36, "Ti–Ge": 2.53, "Y–Ni": 3.08}, "neighbours": {"Y": "6 Ni (4 at 3.08 and 2 at 3.39 Å), 8 Ge (4 at 3.08 and 4 at 3.15 Å) and 2 Ti at 3.39 Å", "Ti": "4 Ge at 2.53 Å, 4 Ni at 2.84 Å and 4 Y at 3.39 Å", "Ni1": "4 Ge at 2.53 Å, 4 Ti at 2.84 Å and 4 Y at 3.39 Å", "Ni2": "5 Ge at 2.36 Å and 4 Y at 3.08 Å", "Ge1 and Ge2": "4 Ni at 2.36 Å, 4 Ge at 2.84 Å and 4 Y at 3.15 Å [distorted cuboctahedron]", "Ge3": "3 Ni (1 at 2.36 and 2 at 2.53 Å), 2 Ti at 2.53 Å and 4 Y at 3.08 Å"}, "shortest_distances_of_other_pairs_Å": {"Ni–Ni": 3.78}, "lowest_mixture_of_other_formulas": [{"formula": "YNi2Ge2", "space_group": "I4/mmm", "share_of_atoms": 0.5, "formation_energy_eV_per_atom": -0.717, "structure_is_from": "the Materials Project"}, {"formula": "TiNiGe", "space_group": "F-43m", "share_of_atoms": 0.3, "formation_energy_eV_per_atom": -0.749, "structure_is_by_analogy": true}, {"formula": "YGe", "space_group": "Cmcm", "share_of_atoms": 0.2, "formation_energy_eV_per_atom": -0.977, "structure_is_from": "the Materials Project"}], "energy_above_that_mixture_meV_per_atom": 61}, "structure": {"cell": {"a": 4.016, "c": 10.304}, "sites": [["Y", "2g", 0, 0.5, 0.2645], ["Ti", "1a", 0, 0, 0], ["Ni", "1b", 0.5, 0.5, 0], ["Ni", "2g", 0, 0.5, 0.6208], ["Ge", "1c", 0.5, 0.5, 0.5], ["Ge", "1d", 0, 0, 0.5], ["Ge", "2g", 0, 0.5, 0.8503]], "relaxed_in": "r²SCAN", "before_relaxation": {"source": "a calculated one from the Alexandria database", "space_group": "P-4m2", "cell": {"a": 4.045, "c": 10.394}, "sites": [["Y", "2g", 0, 0.5, 0.2635], ["Ti", "1a", 0, 0, 0], ["Ni", "1b", 0.5, 0.5, 0], ["Ni", "2g", 0, 0.5, 0.6226], ["Ge", "1c", 0.5, 0.5, 0.5], ["Ge", "1d", 0, 0, 0.5], ["Ge", "2g", 0, 0.5, 0.851]]}}, "notes_on_the_results": {"notes": ["The formation energy is relative to hcp Y (ferromagnetic in r²SCAN, unlike the real metal; the moments lower that metal by about 40 meV per Y atom), ω-Ti (lower in r²SCAN than its usual form), ferromagnetic fcc Ni and diamond Ge.", "No lower state came from starting with parallel or opposed spins."]}, "run_times": {"relaxation_and_ground_state": ["The learned potential PET-OMat, first guess at the structure, which DFT may not use (10 atoms): 7 s on 4 vCPUs (Intel Xeon).", "r²SCAN single point, 10 runs: from 11 s (10 atoms, 200 k-points, light settings) to 56 s (20 atoms, 98 k-points, spin-polarised, light settings) on 4 vCPUs (AMD EPYC), summing to 4.2 min.", "r²SCAN single point (20 atoms, 128 k-points, spin-polarised, light settings): 26 s on 16 vCPUs (AMD EPYC).", "r²SCAN relaxation (10 atoms, 256 k-points, 5 steps): 12 s on 16 vCPUs (AMD EPYC).", "r²SCAN single point with band energies (10 atoms, 256 k-points, bands at 148 k-points): 16 s on 16 vCPUs (AMD EPYC).", "Together these used 32 vCPU-minutes."]}}